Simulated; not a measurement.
{"series": "AlN with n In on cation sites, in a cell of 48 formula units, with the dopants filling adjacent basal planes in turn, stress-free", "what_changes": "the number n", "about": "These values are gathered from the members' own records, and the series may have further members that aren't given here. A pair of members is compared in the methods that have both. The methods disagree on it if two put it in opposite orders, each by more than any stated margin, and it's otherwise too close to tell if one is within that margin. Signs are counted likewise. A percentage is null where the mean size is within the margin. Agreement between methods doesn't show that they're right.", "quantities": [{"quantity": "the rock salt phase's energy over the wurtzite phase's, in meV per formula unit", "methods_and_checks": ["DFT, from structures that the learned potential PET-MAD proposed. Each semilocal functional has its own relaxations, and any other method is a single point on those of r²SCAN+rVV10. Rock salt's cations are always quasi-random. The nearest checks against measurements follow, for r²SCAN+rVV10. The dopant's share past which rock salt is lower than wurtzite, against where it first appears in films: 33% off on 4 values (mark 25%). This missed our marks. It's 49% against 35 to 40% in AlScN, 37% against 58% in ZnMgO, and 19% against 30% in AlCrN."], "members": [{"member": "n = 0 (Al48N48)", "r²SCAN+rVV10": 300.9, "r²SCAN": 342.2, "PBEsol": 208.7, "LDA": 194.0, "HSE06": 290.4, "RPA@r²SCAN": 313.4}, {"member": "n = 4 (Al44In4N48)", "r²SCAN+rVV10": 383.1, "r²SCAN": 425.9, "PBEsol": 297.5, "LDA": 288.7, "HSE06": 382.0}, {"member": "n = 8 (Al40In8N48)", "r²SCAN+rVV10": 422.7, "r²SCAN": 467.0, "PBEsol": 346.7, "LDA": 342.2, "HSE06": 431.1}, {"member": "n = 12 (Al36In12N48)", "r²SCAN+rVV10": 417.4, "r²SCAN": 463.1, "PBEsol": 354.0, "LDA": 352.1, "HSE06": 434.7}], "agreement": {"margin": 2.0, "all methods": {"on_each_member's_sign": {"agree": 4, "disagree": 0}, "on_each_pair's_order": {"agree": 5, "disagree": 1}}, "r²SCAN against r²SCAN+rVV10": {"on_each_member's_sign": {"agree": 4, "disagree": 0}, "on_each_pair's_order": {"agree": 6, "disagree": 0}, "mean_difference": 43.5, "mean_absolute_difference_as_percent_of_the_mean_size": 11.4, "mean_absolute_difference_in_changes_between_members_as_percent_of_their_mean_size": 3.7}, "PBEsol against r²SCAN+rVV10": {"on_each_member's_sign": {"agree": 4, "disagree": 0}, "on_each_pair's_order": {"agree": 5, "disagree": 1}, "mean_difference": -79.3, "mean_absolute_difference_as_percent_of_the_mean_size": 20.8, "mean_absolute_difference_in_changes_between_members_as_percent_of_their_mean_size": 24.0}, "LDA against r²SCAN+rVV10": {"on_each_member's_sign": {"agree": 4, "disagree": 0}, "on_each_pair's_order": {"agree": 5, "disagree": 1}, "mean_difference": -86.8, "mean_absolute_difference_as_percent_of_the_mean_size": 22.8, "mean_absolute_difference_in_changes_between_members_as_percent_of_their_mean_size": 34.7}, "HSE06 against r²SCAN+rVV10": {"on_each_member's_sign": {"agree": 4, "disagree": 0}, "on_each_pair's_order": {"agree": 5, "disagree": 1}, "mean_difference": 3.53, "mean_absolute_difference_as_percent_of_the_mean_size": 2.4, "mean_absolute_difference_in_changes_between_members_as_percent_of_their_mean_size": 23.2}}}, {"quantity": "the wurtzite phase's gap, in eV", "methods_and_checks": ["DFT, from structures that the learned potential PET-MAD proposed. Each semilocal functional has its own relaxations, and any other method is a single point on those of r²SCAN+rVV10. The gap counts a defect's level. The nearest checks against measurements follow. The HSE06 gap, against AlScN, AlBN, AlYN and ZnMgO films: 12% off on 13 values (mark 10%); the changes are 39% off; 7 of 8 go the right way. This missed our marks."], "members": [{"member": "n = 0 (Al48N48)", "r²SCAN+rVV10": 4.89, "r²SCAN": 4.9, "PBEsol": 4.11, "LDA": 4.42, "HSE06": 5.63, "G₀W₀@r²SCAN": 6.42}, {"member": "n = 4 (Al44In4N48)", "r²SCAN+rVV10": 3.72, "r²SCAN": 3.73, "PBEsol": 3.13, "LDA": 3.34, "HSE06": 4.52}, {"member": "n = 8 (Al40In8N48)", "r²SCAN+rVV10": 2.72, "r²SCAN": 2.74, "PBEsol": 2.21, "LDA": 2.38, "HSE06": 3.52}, {"member": "n = 12 (Al36In12N48)", "r²SCAN+rVV10": 1.84, "r²SCAN": 1.86, "PBEsol": 1.4, "LDA": 1.54, "HSE06": 2.62}], "agreement": {"margin": 0.03, "all methods": {"on_each_member's_sign": {"agree": 4, "disagree": 0}, "on_each_pair's_order": {"agree": 6, "disagree": 0}}, "r²SCAN against r²SCAN+rVV10": {"on_each_member's_sign": {"agree": 4, "disagree": 0}, "on_each_pair's_order": {"agree": 6, "disagree": 0}, "mean_difference": 0.015, "mean_absolute_difference_as_percent_of_the_mean_size": 0.5, "mean_absolute_difference_in_changes_between_members_as_percent_of_their_mean_size": 0.4}, "PBEsol against r²SCAN+rVV10": {"on_each_member's_sign": {"agree": 4, "disagree": 0}, "on_each_pair's_order": {"agree": 6, "disagree": 0}, "mean_difference": -0.58, "mean_absolute_difference_as_percent_of_the_mean_size": 17.6, "mean_absolute_difference_in_changes_between_members_as_percent_of_their_mean_size": 10.8}, "LDA against r²SCAN+rVV10": {"on_each_member's_sign": {"agree": 4, "disagree": 0}, "on_each_pair's_order": {"agree": 6, "disagree": 0}, "mean_difference": -0.373, "mean_absolute_difference_as_percent_of_the_mean_size": 11.3, "mean_absolute_difference_in_changes_between_members_as_percent_of_their_mean_size": 5.4}, "HSE06 against r²SCAN+rVV10": {"on_each_member's_sign": {"agree": 4, "disagree": 0}, "on_each_pair's_order": {"agree": 6, "disagree": 0}, "mean_difference": 0.78, "mean_absolute_difference_as_percent_of_the_mean_size": 23.7, "mean_absolute_difference_in_changes_between_members_as_percent_of_their_mean_size": 2.0}}}, {"quantity": "the barrier to uniform reversal by the layered hexagonal structure, in meV per formula unit", "methods_and_checks": ["DFT, from structures that the learned potential PET-MAD proposed. Each semilocal functional has its own relaxations, and any other method is a single point on those of r²SCAN+rVV10. A barrier is its top over the starting state, so it leaves out the larger climb from any lower structure on the way. Barriers have no measured values. The nearest checks against measurements follow, for r²SCAN+rVV10. The steepest slope of a uniform reversal's energy against its polarisation, in stress-free cells, against alloy films' coercive fields: 4.0 times as large on 9 values (mark 50%). This missed our marks. In clamped AlScN it's 6 times. Films switch by nuclei and moving walls. That slope's relative changes, against those of coercive fields: the changes are 39% off; 12 of 14 go the right way. This met our marks."], "members": [{"member": "n = 0 (Al48N48)", "r²SCAN+rVV10": 226.2, "r²SCAN": 234.8, "PBEsol": 194.5, "LDA": 194.1, "HSE06": 223.6, "RPA@r²SCAN": 243.0}, {"member": "n = 4 (Al44In4N48)", "r²SCAN+rVV10": 273.3, "r²SCAN": 282.8, "PBEsol": 239.9, "LDA": 241.7, "HSE06": 271.8}, {"member": "n = 8 (Al40In8N48)", "r²SCAN+rVV10": 323.3, "r²SCAN": 331.5, "PBEsol": 288.7, "LDA": 292.7, "HSE06": 319.8}, {"member": "n = 12 (Al36In12N48)", "r²SCAN+rVV10": 387.1, "r²SCAN": 393.2, "PBEsol": 347.1, "LDA": 354.3, "HSE06": 377.3}], "agreement": {"margin": 2.0, "all methods": {"on_each_member's_sign": {"agree": 4, "disagree": 0}, "on_each_pair's_order": {"agree": 6, "disagree": 0}}, "r²SCAN against r²SCAN+rVV10": {"on_each_member's_sign": {"agree": 4, "disagree": 0}, "on_each_pair's_order": {"agree": 6, "disagree": 0}, "mean_difference": 8.1, "mean_absolute_difference_as_percent_of_the_mean_size": 2.7, "mean_absolute_difference_in_changes_between_members_as_percent_of_their_mean_size": 2.0}, "PBEsol against r²SCAN+rVV10": {"on_each_member's_sign": {"agree": 4, "disagree": 0}, "on_each_pair's_order": {"agree": 6, "disagree": 0}, "mean_difference": -34.9, "mean_absolute_difference_as_percent_of_the_mean_size": 11.5, "mean_absolute_difference_in_changes_between_members_as_percent_of_their_mean_size": 4.9}, "LDA against r²SCAN+rVV10": {"on_each_member's_sign": {"agree": 4, "disagree": 0}, "on_each_pair's_order": {"agree": 6, "disagree": 0}, "mean_difference": -31.8, "mean_absolute_difference_as_percent_of_the_mean_size": 10.5, "mean_absolute_difference_in_changes_between_members_as_percent_of_their_mean_size": 1.3}, "HSE06 against r²SCAN+rVV10": {"on_each_member's_sign": {"agree": 4, "disagree": 0}, "on_each_pair's_order": {"agree": 6, "disagree": 0}, "mean_difference": -4.35, "mean_absolute_difference_as_percent_of_the_mean_size": 1.4, "mean_absolute_difference_in_changes_between_members_as_percent_of_their_mean_size": 4.8}}}, {"quantity": "the barrier on the lowest free path found, in meV per formula unit", "methods_and_checks": ["DFT, from structures that the learned potential PET-MAD proposed. Each semilocal functional has its own relaxations, and any other method is a single point on those of r²SCAN+rVV10. A barrier is its top over the starting state, so it leaves out the larger climb from any lower structure on the way. On a free path the rows of atoms needn't reverse in step, so its barrier depends on the cell's size. The main method is r²SCAN+rVV10. The other methods have only the saddle that is highest in the main one. Barriers have no measured values. The nearest checks against measurements follow, for r²SCAN+rVV10. The steepest slope of a uniform reversal's energy against its polarisation, in stress-free cells, against alloy films' coercive fields: 4.0 times as large on 9 values (mark 50%). This missed our marks. In clamped AlScN it's 6 times. Films switch by nuclei and moving walls. That slope's relative changes, against those of coercive fields: the changes are 39% off; 12 of 14 go the right way. This met our marks."], "members": [{"member": "n = 0 (Al48N48)", "r²SCAN+rVV10": 95.0, "r²SCAN": 91.4, "PBEsol": 92.5, "LDA": 96.0, "HSE06": 92.0}, {"member": "n = 4 (Al44In4N48)", "r²SCAN+rVV10": 96.7, "r²SCAN": 92.9, "PBEsol": 93.5, "LDA": 97.6, "HSE06": 93.0}, {"member": "n = 8 (Al40In8N48)", "r²SCAN+rVV10": 99.3, "r²SCAN": 95.1, "PBEsol": 95.2, "LDA": 99.7, "HSE06": 94.4}, {"member": "n = 12 (Al36In12N48)", "r²SCAN+rVV10": 96.7, "r²SCAN": 91.8, "PBEsol": 91.8, "LDA": 96.6, "HSE06": 90.3}], "agreement": {"margin": 2.0, "all methods": {"on_each_member's_sign": {"agree": 4, "disagree": 0}, "on_each_pair's_order": {"agree": 2, "disagree": 0, "too_close_to_tell": 4}}, "r²SCAN against r²SCAN+rVV10": {"on_each_member's_sign": {"agree": 4, "disagree": 0}, "on_each_pair's_order": {"agree": 3, "disagree": 0, "too_close_to_tell": 3}, "mean_difference": -4.12, "mean_absolute_difference_as_percent_of_the_mean_size": 4.3, "mean_absolute_difference_in_changes_between_members_as_percent_of_their_mean_size": 33.3}, "PBEsol against r²SCAN+rVV10": {"on_each_member's_sign": {"agree": 4, "disagree": 0}, "on_each_pair's_order": {"agree": 2, "disagree": 0, "too_close_to_tell": 4}, "mean_difference": -3.68, "mean_absolute_difference_as_percent_of_the_mean_size": 3.8, "mean_absolute_difference_in_changes_between_members_as_percent_of_their_mean_size": 62.8}, "LDA against r²SCAN+rVV10": {"on_each_member's_sign": {"agree": 4, "disagree": 0}, "on_each_pair's_order": {"agree": 3, "disagree": 0, "too_close_to_tell": 3}, "mean_difference": 0.55, "mean_absolute_difference_as_percent_of_the_mean_size": 0.6, "mean_absolute_difference_in_changes_between_members_as_percent_of_their_mean_size": 29.5}, "HSE06 against r²SCAN+rVV10": {"on_each_member's_sign": {"agree": 4, "disagree": 0}, "on_each_pair's_order": {"agree": 2, "disagree": 0, "too_close_to_tell": 4}, "mean_difference": -4.5, "mean_absolute_difference_as_percent_of_the_mean_size": 4.6, "mean_absolute_difference_in_changes_between_members_as_percent_of_their_mean_size": 88.4}}}, {"quantity": "the polarisation that reverses by the layered hexagonal structure, in μC/cm²", "methods_and_checks": ["DFT, from structures that the learned potential PET-MAD proposed. Each semilocal functional has its own relaxations, and any other method is a single point on those of r²SCAN+rVV10. The nearest checks against measurements follow, for r²SCAN+rVV10. The polarisation, against the remanent one of AlScN, AlBN, AlYN, AlGdN, GaScN and ZnMgO films: 7% off on 15 values (mark 10%); the changes are 37% off; 6 of 6 go the right way. This met our marks."], "members": [{"member": "n = 0 (Al48N48)", "r²SCAN+rVV10": 135.0, "r²SCAN": 134.7, "PBEsol": 133.8, "LDA": 136.0}, {"member": "n = 4 (Al44In4N48)", "r²SCAN+rVV10": 133.3, "r²SCAN": 133.0, "PBEsol": 132.3, "LDA": 134.6}, {"member": "n = 8 (Al40In8N48)", "r²SCAN+rVV10": 132.7, "r²SCAN": 132.3, "PBEsol": 131.6, "LDA": 133.9}, {"member": "n = 12 (Al36In12N48)", "r²SCAN+rVV10": 133.0, "r²SCAN": 132.5, "PBEsol": 131.7, "LDA": 134.1}], "agreement": {"margin": 0.3, "all methods": {"on_each_member's_sign": {"agree": 4, "disagree": 0}, "on_each_pair's_order": {"agree": 4, "disagree": 0, "too_close_to_tell": 2}}, "r²SCAN against r²SCAN+rVV10": {"on_each_member's_sign": {"agree": 4, "disagree": 0}, "on_each_pair's_order": {"agree": 4, "disagree": 0, "too_close_to_tell": 2}, "mean_difference": -0.375, "mean_absolute_difference_as_percent_of_the_mean_size": 0.3, "mean_absolute_difference_in_changes_between_members_as_percent_of_their_mean_size": 9.7}, "PBEsol against r²SCAN+rVV10": {"on_each_member's_sign": {"agree": 4, "disagree": 0}, "on_each_pair's_order": {"agree": 4, "disagree": 0, "too_close_to_tell": 2}, "mean_difference": -1.15, "mean_absolute_difference_as_percent_of_the_mean_size": 0.9, "mean_absolute_difference_in_changes_between_members_as_percent_of_their_mean_size": 13.9}, "LDA against r²SCAN+rVV10": {"on_each_member's_sign": {"agree": 4, "disagree": 0}, "on_each_pair's_order": {"agree": 4, "disagree": 0, "too_close_to_tell": 2}, "mean_difference": 1.15, "mean_absolute_difference_as_percent_of_the_mean_size": 0.9, "mean_absolute_difference_in_changes_between_members_as_percent_of_their_mean_size": 13.9}}}]}